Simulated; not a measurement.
{"formula": "Ti2AlC", "space_group": "R-3m", "property": "Raman spectrum", "method": {"name": "harmonic modes at Γ, from force constants by perturbation theory in r²SCAN", "program": "The DFT code, with our own scripts for the modes and their symmetries", "known_error": "In our tests on 8 metals, half of 23 measured Raman lines were met within 2.1%, but three were 13 to 15% off."}, "notes": ["The lines' areas aren't calculated.", "The k-points can move a metal's low modes far: in our tests a denser mesh raised one by half in one metal, and made a large imaginary one real in another."], "caution": "Some of these results are doubtful; see the notes after them.", "values": {"lines_allowed_by_symmetry": 2, "strongest_line_cm-1": null, "strongest_line_percent_of_area": null, "strongest_line_efficiency_1e-9_per_cm_per_sr": null, "total_efficiency_1e-9_per_cm_per_sr": null, "lines": [{"frequency_cm-1": 261, "symmetry": "Eg", "kinetic_energy_and_motion": "Ti 100%"}, {"frequency_cm-1": 363, "symmetry": "A1g", "kinetic_energy_and_motion": "Ti 100%"}], "optical_modes_by_where_symmetry_allows_them": {"Raman": "A1g + Eg", "infrared": "2A2u + 2Eu"}}, "structure": {"cell": {"a": 3.056, "c": 20.656}, "sites": [["Ti", "6c", 0, 0, 0.2221], ["Al", "3a", 0, 0, 0], ["C", "3b", 0, 0, 0.5]], "relaxed_in": "r²SCAN", "starting_structure": "a calculated one from the Alexandria database"}, "ground_state": {"method": "r²SCAN", "program": "dft", "energy_above_hull_meV_per_atom": 47, "magnetic_order": "none"}, "notes_on_the_results": {"notes": ["In r²SCAN the crystal has no gap, so any laser would be in resonance.", "A separate calculation of its harmonic spectrum, by frozen waves, found no imaginary mode at its own wavevectors.", "The remaining notes are on the crystal's structure and ground state.", "The crystal lies 47 meV per atom above another structure of this formula, one from the Materials Project in space group P6_3/mmc."]}, "run_times": {"this_property": ["r²SCAN DFPT Γ-point phonons with their ground state (4 atoms, 4,624 k-points): 7.9 min on 16 vCPUs (AMD EPYC)."]}}